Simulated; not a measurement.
{"formula": "PbF2", "space_group": "Fm-3m", "property": "relaxed structure and ground state", "method": {"name": "revPBE+D3", "program": "dft", "in_general": "The crystal is relaxed with density functional theory in a plane-wave PAW code, using revPBE+D3, with spin. That is revPBE, a GGA functional, with the D3(BJ) correction for dispersion forces. DFT starts from a learned potential's guess (PET-MAD or PET-OMat) where that lies near the starting structure, and from the starting structure too where the guess goes far. A few collinear magnetic orders are tried wherever a moment survives, and the relaxation keeps the starting symmetry unless such an order lowers it. All this is at 0 K, for perfectly ordered crystals, without zero-point energy, spin–orbit coupling or a Hubbard U.", "caveats": ["Spin–orbit coupling, which is left out, may narrow this gap. In our tests on 186 insulators with lead, pooled over methods from PBE and r²SCAN to hybrids and G₀W₀, it took 0.3 eV off the gap in the median, and up to 1.4."]}, "values": {"volume_Å3_per_atom": 18.0, "density_g_per_cm3": 7.54, "formation_energy_eV_per_atom": -2.318, "band_gap_eV": 4.52, "least_direct_gap_eV": 4.66, "magnetic_order": "none"}, "structure": {"cell": {"a": 6}, "sites": [["Pb", "4a", 0, 0, 0], ["F", "8c", 0.25, 0.25, 0.25]], "relaxed_in": "revPBE+D3", "starting_structure": "a measured one from the Crystallography Open Database", "before_relaxation": {"space_group": "Fm-3m", "cell": {"a": 5.94}, "sites": [["Pb", "4a", 0, 0, 0], ["F", "8c", 0.25, 0.25, 0.25]]}}, "measured": ["Measured at an unlisted temperature: a = 5.940 Å (Achary and Tyagi, Powder Diffraction, 2005; COD 9014557). The relaxed volume is 3.1% larger."], "notes_on_the_results": {"notes": ["Relaxed PbF₂: space group Fm-3m, 3 atoms in the primitive cell, 18.00 Å³ per atom, 7.54 g/cm³", "Neighbours: Pb has 8 F at 2.60 Å [PbF₈ cube]. F has 4 Pb at 2.60 Å.", "Formation energy: −2.318 eV per atom, from fcc Pb (space group Fm-3m) and F₂ molecules.", "Magnetism: no moments survive from a start with parallel spins.", "Band gap (revPBE+D3): 4.52 eV, indirect, from W to X. The least direct gap is 4.66 eV, at X. Spin–orbit coupling, which is left out, may narrow this gap. In our tests on 186 insulators with lead, pooled over methods from PBE and r²SCAN to hybrids and G₀W₀, it took 0.3 eV off the gap in the median, and up to 1.4."]}, "run_times": {"this_calculation": ["revPBE+D3 single point (3 atoms, 6×6×6 k-mesh, spin-polarised): 2 s on 4 vCPUs (Intel Xeon).", "revPBE+D3 relaxation, 2 runs (3 atoms): 2 s (9×9×9 k-mesh, 2 steps) and 3 s (6×6×6 k-mesh, 8 steps) on 4 vCPUs (Intel Xeon).", "revPBE+D3 single point with band energies, 2 runs (3 atoms, 6×6×6 k-mesh): 1 s (bands at 47 k-points) and 1 s (bands at 12 k-points) on 4 vCPUs (Intel Xeon).", "s-dftd3, D3 dispersion energies at several volumes (3 atoms): 1 s on 4 vCPUs (AMD EPYC).", "Together these used 40 vCPU-seconds."]}}